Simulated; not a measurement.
{"formula": "Mg4RhCu", "space_group": "I422", "property": "optical response and colour of a metal", "method": {"name": "r²SCAN", "program": "dft", "known_error": "In our tests on 21 metals, its reflectance near 633 nm missed the measured one by 4 percentage points in the median, but by 19 to 28 in copper, TiN and AuAl₂, and in an earlier test by 38 in VN."}, "notes": ["The spectrum is that of independent particles, without local fields or spin–orbit coupling. The free electrons' damping isn't calculated, but taken as 0.1 eV. The transitions between bands are smeared by 0.1 eV, and their lifetimes, which would smooth peaks and dips, are left out.", "A reflectance is a flat surface's at normal incidence, and the colour is that of its mirror reflection in daylight. They and ε are means over polarisations. The film is free-standing and has that mean ε, and the sunlight is AM1.5G. The sphere is far smaller than the wavelength, and a value for a range is a mean over photon energy.", "The lowest plasmon is taken as the first energy at which ε₁ rises through zero with an ε₂ under 2, or under 5 if that zero is sharp. The strongest peak of energy loss can lie far higher. Over 8 eV ε₁ often grazes zero, so the plasmon can be many eV wide, and another zero could have counted. Its energy hasn't been tested against measurement."], "structure": {"cell": {"a": 6.31, "c": 5.401}, "sites": [["Mg", "8j", 0.1757, 0.6757, 0.25], ["Rh", "2a", 0, 0, 0], ["Cu", "2b", 0, 0, 0.5]], "relaxed_in": "r²SCAN", "starting_structure": "a guess, made by putting other elements into another crystal's structure, and relaxing or resizing it with learned potentials"}, "values": {"unscreened_plasma_energy_of_free_electrons_eV": 3.34, "least_unscreened_plasma_energy_over_polarisations_eV": 2.79, "polarisation_of_plasmon_and_onset": "across c", "lowest_plasmon_eV": 9.94, "interband_onset_eV": null, "reflectance_percent": {"450 nm": 63, "550 nm": 64, "633 nm": 67, "650 nm": 67}, "permittivity_at_633_nm": {"ε1": -8.3, "ε2": 15}, "interband_ε2": {"0.5 eV": 110, "0.75 eV": 95, "1 eV": 61, "1.25 eV": 30, "1.5 eV": 18, "2 eV": 15, "3 eV": 9.6, "5 eV": 3.4}, "plasmonic_quality_−ε1/ε2_at_633_nm": 0.55, "colour_CIELAB": {"L*": 84, "a*": 1, "b*": 2, "C*": 2}, "sunlight_absorbed_by_an_opaque_piece_percent": 30, "daylight_through_a_10_nm_film_percent": 26, "width_of_hyperbolic_range_eV": 0.0, "absorption_of_a_small_sphere_in_water_um2_per_um3": {"400 to 700 nm": 18, "700 to 1350 nm": 3.9}, "mean_interband_ε2_from_800_to_2500_nm": 61}, "ground_state": {"method": "r²SCAN", "program": "dft", "energy_above_hull_meV_per_atom": 0, "magnetic_order": "none"}, "notes_on_the_results": {"notes": ["The free electrons' plasma energy is 3.34 eV (3.6 across c and 2.8 along c). The plasmon is given for light polarised across c, where the crystal conducts best. With the transitions between bands, the lowest plasmon lies at 9.94 eV, where that polarisation's ε₁ rises through zero and ε₂, with the free electrons' part, is 1.1.", "For light polarised across c, the ε₂ of the transitions between bands is already over 1 at 0.3 eV, the lowest energy that is looked at, so no onset is given. A clear window, in which it stays under 1 just above the plasmon, is looked for only where the plasmon lies under 5 eV.", "At 633 nm, by axis, ε is −14 + 12i across c and 3.6 + 22i along c. Depending on the polarisation, it reflects 74% across c and 53% along c, a contrast of 21 points.", "The absorption of a small sphere of it in water has no strong, clear peak between 0.5 and 5 eV, but rises to 154 μm² per μm³ by 5 eV. The sphere's plasmon needs ε₁ near −3.5 and a small ε₂.", "From 1.66 eV to 2.15 eV, ε₁ is negative for one polarisation and positive for another. But to count as hyperbolic it has to be larger in size than ε₂ in both, and no such range is 0.05 eV wide. Within that stretch it comes nearest at 1.84 eV, where ε is −17 + 14i across c and 3.7 + 20i along c."]}, "run_times": {"this_property": ["r²SCAN single point with independent-particle optics (6 atoms, 576 k-points, 38 empty bands): 11 min on 4 vCPUs (AMD EPYC)."]}}